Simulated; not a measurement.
{"formula": "Pb(PF6)Br", "space_group": "P1", "property": "relaxed structure and formation energy", "method": {"name": "r²SCAN", "program": "dft", "known_error": "On oxides and halides in our tests, it missed measured formation enthalpies by 0.07 eV per atom and volumes by 1% on average. Its competing phases and elements may have used any of our builds. Put on one zero, their energies agreed within 0.13 meV per atom in nine of ten, but about one magnetic run in fifty ended in another state."}, "notes": ["The values with spin–orbit coupling rest on a further run, with no atom moved. All the others leave it out. In our tests on four compounds of Pb, formation energies lay 0.12 eV per atom below measured enthalpies on average without the coupling, and 0.03 below with it.", "The hull is built from a list of measured and predicted phases of these elements, in the same method. Most of those were relaxed by a learned potential and then loosely by DFT, which in a few left the potential's cell as it was.", "Without spin–orbit coupling, which lowers free atoms of Tl, Pb, Bi and Po, the cohesive energy is too high.", "A label such as F1 counts that element's sites, in the structure's order.", "Our list of phases has no other structure of this formula, so none was compared.", "Without spin–orbit coupling, the gap in r²SCAN of a halide of Tl or Pb is typically about 10% too narrow.", "With spin–orbit coupling a gap in r²SCAN is usually too narrow, so it needn't be nearer the real one than the gap without."], "values": {"formation_energy_eV_per_atom": -2.467, "energy_above_hull_meV_per_atom": 32, "cohesive_energy_eV_per_atom": 3.89, "band_gap_eV": 4.1, "gap_is_direct": false, "least_direct_gap_eV": 4.25, "density_g_per_cm3": 4.72, "volume_Å3_per_atom": 16.89, "magnetic_order": "none", "formation_energy_with_spin_orbit_eV_per_atom": -2.43, "band_gap_with_spin_orbit_eV": 3.11, "least_direct_gap_with_spin_orbit_eV": 3.36, "dimensions_of_bonding": 3, "is_polar": true, "nearest_neighbours_Å": {"P–F": 1.58, "Pb–F": 2.55, "Pb–Br": 2.88}, "neighbours": {"Pb": "5 F at 2.55 to 3.05 Å and 3 Br (1 at 2.88, 1 at 3.09 and 1 at 3.21 Å) [1 more F at 3.62 Å]", "P": "6 F at 1.58 to 1.68 Å", "Br": "3 Pb (1 at 2.88, 1 at 3.09 and 1 at 3.21 Å)", "F1 and F3": "1 P at 1.58 Å", "F2": "1 P at 1.68 Å and 2 Pb at 2.64 and 3.05 Å", "F4 and F5": "1 P at 1.63 to 1.65 Å and 1 Pb at 2.55 to 2.60 Å (P–F–Pb 110 to 151°)", "F6": "1 P at 1.61 Å and 1 Pb at 2.89 Å (P–F–Pb 97°)"}, "shortest_distances_of_other_pairs_Å": {"Pb–P": 3.48}, "lowest_mixture_of_other_formulas": [{"formula": "Pb(PF6)F", "space_group": "P-1", "share_of_atoms": 0.5, "formation_energy_eV_per_atom": -2.779, "structure_is_by_analogy": true}, {"formula": "PF5", "space_group": "P6_3/mmc", "share_of_atoms": 0.333, "formation_energy_eV_per_atom": -2.794, "structure_is_from": "the Materials Project"}, {"formula": "PbBr2", "space_group": "C2/c", "share_of_atoms": 0.167, "formation_energy_eV_per_atom": -1.07, "structure_is_from": "our own calculations"}], "energy_above_that_mixture_meV_per_atom": 32}, "structure": {"cell": {"a": 4.662, "b": 4.962, "c": 6.945, "alpha": 90.84, "beta": 97.91, "gamma": 106.91}, "sites": [["Pb", "1a", 0, 0, 0], ["P", "1a", 0.7069, 0.079, 0.4255], ["Br", "1a", 0.3103, 0.6083, 0.8933], ["F", "1a", 0.3928, 0.8702, 0.4592], ["F", "1a", 0.5394, 0.1617, 0.2145], ["F", "1a", 0.6509, 0.3319, 0.5392], ["F", "1a", 0.7719, 0.8197, 0.3042], ["F", "1a", 0.8819, 0.9908, 0.6232], ["F", "1a", 1.0222, 0.2798, 0.3727]], "relaxed_in": "r²SCAN", "before_relaxation": {"source": "a calculated one from the Alexandria database", "space_group": "P1", "cell": {"a": 4.749, "b": 4.931, "c": 7.042, "alpha": 92.03, "beta": 97.62, "gamma": 104.48}, "sites": [["Pb", "1a", 0, 0, 0], ["P", "1a", 0.7023, 0.071, 0.4304], ["Br", "1a", 0.3117, 0.5992, 0.9021], ["F", "1a", 0.4078, 0.8516, 0.4669], ["F", "1a", 0.5218, 0.1505, 0.2241], ["F", "1a", 0.6304, 0.3204, 0.5506], ["F", "1a", 0.7853, 0.8159, 0.3032], ["F", "1a", 0.8909, 0.9867, 0.6245], ["F", "1a", 0.9997, 0.2822, 0.3762]]}}, "notes_on_the_results": {"notes": ["DFT reaches this structure both by itself and after a learned potential has taken the relaxation's first steps. No distortion of lower symmetry was looked for, except any that an order of spins or orbitals brings, so the crystal may be unstable against one.", "Through its 3 Br and 5 F, Pb shares a face with 1 P, edges with 2 Pb, and corners with 4 Pb and 2 P. Through its 6 F, P shares a face with 1 Pb, and corners with 2 Pb.", "The formation energy is relative to fcc Pb, black P (measured enthalpies usually start from red P or else from white P, which lies higher), solid Br₂ and F₂ molecules.", "The PbBr₂ in the mixture lies 8 meV per atom below a measured form, which is in space group Pnma (COD 9009196).", "No moments survive from a start with parallel spins.", "The band gap is indirect, from a point near k = (0.22, 0.3, 0.07) to a point near k = (−0.37, 0.11, 0.09). The least direct gap lies at the zone-boundary point k = (0, 0.5, 0). Here k is in the reciprocal axes of the conventional cell."]}, "run_times": {"relaxation_and_ground_state": ["The learned potential PET-MAD, first guess at the structure, which DFT may not use (9 atoms): 11 s on 4 vCPUs (AMD EPYC).", "r²SCAN single point, 3 runs (9 atoms): from 9 s (48 k-points) to 29 s (75 k-points, spin-polarised) on 4 vCPUs (Intel Xeon), summing to 56 s.", "r²SCAN relaxation, 2 runs (9 atoms): 7 s (252 k-points, 2 steps) and 15 s (75 k-points, 9 steps) on 16 vCPUs.", "r²SCAN relaxation, 2 runs (9 atoms): 25 s (40 k-points, 6 steps) and 29 s (48 k-points, 7 steps) on 4 vCPUs (Intel Xeon).", "r²SCAN single point with band energies (9 atoms, 75 k-points, bands at 219 k-points): 5 s on 16 vCPUs (AMD EPYC).", "r²SCAN single point with band energies, 2 runs (9 atoms, 75 k-points): 30 s (bands at 121 k-points) and 33 s (bands at 75 k-points) on 4 vCPUs (Intel Xeon).", "r²SCAN+SOC single point with band energies, 2 runs (9 atoms, 48 k-points): 10 s (bands at 16 k-points) and 13 s (with a search for the band edges over many further k-points) on 16 vCPUs (Intel Xeon).", "Together these used 26 vCPU-minutes."]}}